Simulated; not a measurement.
{"formula": "Mn2VSe4", "space_group": "C2/m", "property": "magnetic moments under pressure", "method": {"name": "r²SCAN, from cells of slightly less and more volume with the shape and atoms relaxed, at 0 K", "program": "dft", "known_error": "In our tests of r²SCAN on three strongly magnetic metals, the net moment's fall with pressure was within 12% of the measured one in two of them, but three times too small in YFe₂, and in 29 crystals whose d ln m/d ln V was 1 or more, another meta-GGA found no magnetic order in half, and typically differed by a factor of two in the rest."}, "notes": ["r²SCAN can give V, Cr or Mn moments that are too large, or that the real metal lacks, and may then make it far too soft. In one test, on ten metals in which a third or more of the atoms were of those elements and had at least 1 μB, three bulk moduli were 24 to 43% below the measured ones, and the rest within 18%.", "The remaining notes are on the crystal's structure and ground state.", "Without a U, r²SCAN can turn an insulating sulfide or selenide with moments into a metal, as r²SCAN did GaV₄S₈ in our tests, though most such metals had no gap in HSE06 either.", "r²SCAN can give a metal moments that are too large, or that the real one lacks, and can choose the wrong order."], "values": {"log_moment_slope_with_log_volume": 0.26, "hydrostatic_bulk_modulus_GPa": 67.7}, "structure": {"cell": {"a": 13.185, "b": 3.768, "c": 6.48, "beta": 117.35}, "sites": [["Mn", "4i", 0.268, 0, 0.289], ["V", "2a", 0, 0, 0], ["Se", "4i", 0.1136, 0, 0.4404], ["Se", "4i", 0.3683, 0, 0.0218]], "relaxed_in": "r²SCAN", "starting_structure": "a calculated one from the Alexandria database"}, "ground_state": {"method": "r²SCAN", "program": "dft", "energy_above_hull_meV_per_atom": 33, "magnetic_order": "ferromagnetic"}, "notes_on_the_results": {"notes": ["With 2% less and more volume (steps of 0.02 in ln V), and the shape and atoms relaxed, in the same magnetic order, the pressure changes by +1.42 and −1.29 GPa, which is a bulk modulus of 67.7 GPa. Each 1% of volume changes a by 0.33%, b by 0.36% and c by 0.33%, and the angles too.", "The integral of the spin density's size, which is 1.70 μB per atom, changes by −0.52% when squeezed and by +0.53% when stretched, so d ln m/d ln V is 0.26. The net moment doesn't change."]}, "run_times": {"this_property": ["r²SCAN relaxation in a fixed cell, 9 runs (7 atoms, 648 k-points, spin-polarised): from 29 s (2 steps) to 53 s (4 steps) on 16 vCPUs (AMD EPYC), summing to 5.6 min."]}}